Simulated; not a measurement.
{"formula": "Nb2O5", "space_group": "C2/m", "property": "surface energy and band edges", "of": {"face": "(0 0 1)", "termination": "3 O, with O at 0.22 Å, 3 O at 0.41 Å and 4 Nb at 0.59 Å beneath it as cut"}, "method": {"name": "r²SCAN on a slab, with HSE06 for the band edges that are marked so", "program": "dft", "known_error": "In our tests on ten faces, ionisation energies were on average 0.4 eV off in HSE06 and 0.8 in r²SCAN, and up to 1.1 and 1.7 too low (MgO), and seven faces' affinities 0.3 and 0.4 eV off on average, and up to 0.9 and 1.2; the surface energy is untested."}, "notes": ["The band edges are the crystal's own, and leave out the face's states in the gap.", "The cut breaks 14.6 Nb–O (2.30 to 2.50 Å) bonds per nm², for the two new faces together.", "The slab is bare and stoichiometric. A learned potential (PET-OMat) chose its cut and starting positions, from which r²SCAN relaxed it, with its middle held. A reconstruction may have been missed.", "The remaining notes are on the crystal's structure and ground state.", "The gap in r²SCAN is typically 20 to 30% too narrow, by our tests."], "values": {"surface_energy_J_per_m2": 0.59, "ionisation_energy_eV": 6.49, "electron_affinity_eV": 4.35, "ionisation_energy_hse06_eV": 7.11, "electron_affinity_hse06_eV": 4.06, "gap_at_face_eV": 2.02, "filled_surface_states_above_valence_top_eV": 0.13, "tensile_surface_stress_averaged_over_directions_N_per_m": 2.7, "outer_atoms_move_out_from_slab_middle_A": {"O": {"least": -0.15, "greatest": -0.04}}}, "measured": ["Measured on Nb2O5 (phase not stated): electron affinity 4.25 eV (from conduction band minimum versus vacuum).", "Measured on Nb2O5 (phase not stated): electron affinity 4.25 eV.", "Measured on Nb2O5 (phase not stated): electron affinity 4.33 eV.", "Measured on Nb2O5 (phase not stated): ionisation energy 7.79 eV."], "structure": {"cell": {"a": 28.752, "b": 3.8, "c": 17.712, "beta": 125.08}, "sites": [["Nb", "4i", 0.0203, 0, 0.3707], ["Nb", "4i", 0.0613, 0, 0.1015], ["Nb", "4i", 0.0751, 0, 0.9024], ["Nb", "4i", 0.1122, 0, 0.6332], ["Nb", "4i", 0.1548, 0, 0.3714], ["Nb", "4i", 0.2079, 0, 0.9021], ["Nb", "4i", 0.2476, 0, 0.6325], ["Nb", "4i", 0.3417, 0, 0.8994], ["O", "4i", 0.015, 0, 0.9403], ["O", "4i", 0.0246, 0, 0.7828], ["O", "4i", 0.0522, 0, 0.6481], ["O", "4i", 0.0652, 0, 0.5004], ["O", "4i", 0.0919, 0, 0.3687], ["O", "4i", 0.102, 0, 0.2238], ["O", "4i", 0.1298, 0, 0.0742], ["O", "4i", 0.1447, 0, 0.9132], ["O", "4i", 0.1689, 0, 0.7802], ["O", "4i", 0.1875, 0, 0.6371], ["O", "4i", 0.2082, 0, 0.5012], ["O", "4i", 0.23, 0, 0.3581], ["O", "4i", 0.2734, 0, 0.0615], ["O", "4i", 0.2855, 0, 0.9148], ["O", "4i", 0.3041, 0, 0.7764], ["O", "4i", 0.3311, 0, 0.6404], ["O", "4i", 0.3764, 0, 0.3557], ["O", "4i", 0.4114, 0, 0.0551], ["O", "4i", 0.4255, 0, 0.9113], ["O", "4i", 0.4808, 0, 0.6472]], "relaxed_in": "r²SCAN", "starting_structure": "a calculated one from the Materials Project", "slab": {"atoms": 112, "thickness_A": 29.0, "surface_cell": {"a": 3.8, "b": 14.5, "gamma": 97.5}}}, "ground_state": {"method": "r²SCAN", "program": "dft", "energy_above_hull_meV_per_atom": 0, "magnetic_order": "none"}, "run_times": {"this_property": ["The learned potential PET-OMat, first guess at the structure, which DFT may not use (56 atoms): 14 s on 4 vCPUs (Intel Xeon).", "The learned potential PET-OMat, screening and relaxations of candidate slabs, 5 runs: from 14 s (at most 128 atoms) to 15 min (at most 200 atoms, 5 faces) on 16 vCPUs, summing to 38 min.", "r²SCAN relaxation in a fixed cell (56 atoms, 10 k-points, cell with vacuum, 10 steps): 4 s on one H100 GPU.", "r²SCAN relaxation in a fixed cell, 6 runs (cell with vacuum): from 27 s (56 atoms, 10 k-points, 6 steps) to 16 min (280 atoms, 10 k-points, 10 steps) on 16 vCPUs (AMD EPYC), summing to 25 min.", "r²SCAN single point, 5 runs (56 atoms): from 24 s (4 k-points, cell with vacuum) to 65 s (24 k-points) on 4 vCPUs, summing to 3.9 min.", "r²SCAN single point, 5 runs: from 22 s (56 atoms, 12 k-points, cell with vacuum) to 6.5 min (168 atoms, 30 k-points, cell with vacuum) on 16 vCPUs (AMD EPYC), summing to 13 min.", "r²SCAN single point (280 atoms, 30 k-points, cell with vacuum): 12 min on 32 vCPUs (Intel Xeon).", "r²SCAN single point with band energies, 4 runs: from 11 s (56 atoms, 20 k-points, bands at 1 k-point) to 1.9 min (112 atoms, 12 k-points, bands at 24 k-points, cell with vacuum) on 16 vCPUs (AMD EPYC), summing to 3.9 min.", "HSE06 single point with band energies (56 atoms, 12 k-points, bands at 2 k-points): 57 s on 32 vCPUs (AMD EPYC).", "HSE06 single point, 2 runs (56 atoms, 4 k-points, cell with vacuum): 11 to 14 min each on 16 vCPUs (AMD EPYC).", "Together these used 35 vCPU-hours and 4 s of an H100.", "These runs were for 3 cuts of its faces together."]}}